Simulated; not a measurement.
{"formula": "Ag3BO3", "space_group": "R32", "property": "orbital make-up of the electronic states", "method": {"name": "r²SCAN, with Löwdin's projections of the states", "program": "our DFT code", "known_error": "In our tests on 61 crystals, our DFT code and VASP agreed within 0.05 eV on a centre and 1 point on a share nine times in ten, but another choice of orbitals often changes a share by 10 to 60% of itself, and typically moves a centre by 0.1 eV, or by 0.3 for an early metal's d and 0.7 for a metal's p."}, "notes": ["Our DFT code projects the states on free atoms' orbitals, made orthogonal by Löwdin's method, and our own script averages over energy, so counts and shares are approximate.", "A shell's centre is the mean energy of the middle 80% of its filled states, over all its element's atoms, and its marks are the means around their 10% and 90% points. Its count includes its share of the bonds, so a formally empty shell has one too.", "What a shell has below the lowest energy that is counted, as in the 2s bands of N, O and F, is left out, so its count can be short.", "Energies are from the Fermi level, and states are counted down to −12 eV. A shell may have gaps between its marks, so its centre is a mean and needn't be a level. Weight in a distant band can pull a mark far out, and the centre too.", "Densities of states are of both spins, and are converged to about 5%, except beside narrow peaks and in dips. Those at the Fermi level are averaged over about 0.1 eV, so beside a steep edge they take in its tail.", "The rest of the states lies in shells that aren't named, such as most elements' outer s, or in no orbital, as between the atoms. Most metals' empty p shells aren't projected on, so their neighbours' counts and shares take in part of that weight.", "The remaining notes are on the crystal's structure and ground state.", "A real form can lie above another if it is made at high pressure or temperature. DFT can also misrank two forms, as r²SCAN puts rutile above anatase, and hcp Co above bcc.", "r²SCAN puts Cu's and Ag's filled d levels too high, so such a compound's gap is typically 0.8 to 1.5 eV too narrow, and can close."], "structure": {"cell": {"a": 10.071, "c": 3.193}, "sites": [["Ag", "9d", 0.4883, 0, 0], ["B", "3a", 0, 0, 0], ["O", "9d", 0.8637, 0, 0]], "relaxed_in": "r²SCAN", "starting_structure": "a measured one from the Crystallography Open Database"}, "values": {"filled_shells": {"Ag 4d": {"electrons_per_atom": 9.8, "centre_eV": -2.75, "lower_mark_eV": -4.4, "upper_mark_eV": -1.3}, "B 2p": {"electrons_per_atom": 1.0, "centre_eV": -5.16, "lower_mark_eV": -6.3, "upper_mark_eV": -2.0}, "O 2p": {"electrons_per_atom": 5.0, "centre_eV": -3.74, "lower_mark_eV": -6.6, "upper_mark_eV": -0.7}}, "states_at_the_fermi_level_per_eV_per_atom": null, "mean_states_per_eV_per_atom_in_ranges_from_the_fermi_level": {"−1.5 to 0 eV": 0.72, "−0.3 to 0 eV": 0.4, "0 to 0.3 eV": 0.036, "0 to 1.5 eV": 0.06}, "shares_at_the_fermi_level_percent": {"O 2p": 55, "Ag 4d": 34, "the rest": 11}, "states_at_the_fermi_level_per_eV_per_atom_of_its_element": null}, "ground_state": {"method": "r²SCAN", "program": "our DFT code", "energy_above_hull_meV_per_atom": 58, "magnetic_order": "none"}, "notes_on_the_results": {"notes": ["No value is given for the states at the Fermi level, since the states vary too steeply with energy there for an average to describe them.", "Within 1.5 eV of the Fermi level the density of states, per eV and atom and averaged over about 0.1 eV, is highest (1.04) at the lower end of that range. Within 1.5 eV of the Fermi level it is lowest (0.025) at +0.25 eV.", "The remaining notes are on the crystal's structure and ground state.", "The crystal lies 58 meV per atom above another structure of this formula, a measured one (COD 1509894) in space group R-3c."]}, "run_times": {"this_property": ["Our DFT code, r²SCAN single point with density of states (7 atoms, 12×12×12 k-mesh, 22×22×22 k-mesh for the density of states): 35 s on 16 vCPUs (AMD EPYC)."]}}